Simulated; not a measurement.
{"formula": "CaPd2Pt", "space_group": "R-3m", "property": "optical response and colour of a metal", "method": {"name": "r²SCAN", "program": "dft", "known_error": "In our tests on 21 metals, its reflectance near 633 nm missed the measured one by 4 percentage points in the median, but by 19 to 28 in copper, TiN and AuAl₂, and in an earlier test by 38 in VN."}, "notes": ["The spectrum is that of independent particles, without local fields or spin–orbit coupling. The free electrons' damping isn't calculated, but taken as 0.1 eV. The transitions between bands are smeared by 0.1 eV, and their lifetimes, which would smooth peaks and dips, are left out.", "A reflectance is a flat surface's at normal incidence, and the colour is that of its mirror reflection in daylight. They and ε are means over polarisations. The film is free-standing and has that mean ε, and the sunlight is AM1.5G. The sphere is far smaller than the wavelength, and a value for a range is a mean over photon energy.", "The lowest plasmon is taken as the first energy at which ε₁ rises through zero with an ε₂ under 2, or under 5 if that zero is sharp. The strongest peak of energy loss can lie far higher. Over 8 eV ε₁ often grazes zero, so the plasmon can be many eV wide, and another zero could have counted. Its energy hasn't been tested against measurement."], "structure": {"cell": {"a": 5.36, "c": 26.46}, "sites": [["Ca", "3a", 0, 0, 0], ["Ca", "6c", 0, 0, 0.1403], ["Pd", "18h", 0.1656, 0.8344, 0.2491], ["Pt", "3b", 0, 0, 0.5], ["Pt", "6c", 0, 0, 0.3323]], "relaxed_in": "r²SCAN", "starting_structure": "a calculated one from the Open Quantum Materials Database"}, "values": {"unscreened_plasma_energy_of_free_electrons_eV": 3.22, "least_unscreened_plasma_energy_over_polarisations_eV": 2.87, "polarisation_of_plasmon_and_onset": "across c", "lowest_plasmon_eV": 8.92, "interband_onset_eV": null, "reflectance_percent": {"450 nm": 54, "550 nm": 60, "633 nm": 63, "650 nm": 63}, "permittivity_at_633_nm": {"ε1": -8.9, "ε2": 19}, "interband_ε2": {"0.5 eV": 64, "0.75 eV": 56, "1 eV": 55, "1.25 eV": 36, "1.5 eV": 26, "2 eV": 19, "3 eV": 9.7, "5 eV": 5.1}, "plasmonic_quality_−ε1/ε2_at_633_nm": 0.46, "colour_CIELAB": {"L*": 82, "a*": 1, "b*": 5, "C*": 5}, "sunlight_absorbed_by_an_opaque_piece_percent": 37, "daylight_through_a_10_nm_film_percent": 26, "width_of_hyperbolic_range_eV": 0.0, "absorption_of_a_small_sphere_in_water_um2_per_um3": {"400 to 700 nm": 19, "700 to 1350 nm": 4.6}, "mean_interband_ε2_from_800_to_2500_nm": 46}, "ground_state": {"method": "r²SCAN", "program": "dft", "energy_above_hull_meV_per_atom": 57, "magnetic_order": "none"}, "notes_on_the_results": {"notes": ["The free electrons' plasma energy is 3.22 eV (3.4 across c and 2.9 along c). The plasmon is given for light polarised across c, where the crystal conducts best. With the transitions between bands, the lowest plasmon lies at 8.92 eV, where that polarisation's ε₁ rises through zero and ε₂, with the free electrons' part, is 1.4.", "For light polarised across c, the ε₂ of the transitions between bands is already over 1 at 0.3 eV, the lowest energy that is looked at, so no onset is given. A clear window, in which it stays under 1 just above the plasmon, is looked for only where the plasmon lies under 5 eV.", "At 633 nm, by axis, ε is −5.8 + 18i across c and −15 + 22i along c. Depending on the polarisation, it reflects 59% across c and 70% along c, a contrast of 11 points.", "The absorption of a small sphere of it in water has no strong, clear peak between 0.5 and 5 eV, but rises to 92 μm² per μm³ by 5 eV. The sphere's plasmon needs ε₁ near −3.5 and a small ε₂.", "From 0.61 eV to 0.88 eV, ε₁ is negative for one polarisation and positive for another. But to count as hyperbolic it has to be larger in size than ε₂ in both, and no such range is 0.05 eV wide. Within that stretch it comes nearest at 0.67 eV, where ε is −8.8 + 47i across c and 15 + 74i along c."]}, "run_times": {"this_property": ["r²SCAN single point with independent-particle optics (12 atoms, 256 k-points, 222 bands, k·p interpolation between the k-points): 4.4 min on 4 vCPUs (Intel Xeon)."]}}